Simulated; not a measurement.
{"title": "First ligand exchange, on Si(111), with one OH on each top Si atom: InMe₃ binds at O–H and loses Me as CH₄", "sort": "first ligand exchange", "process": "Steps of this sort occur in a precursor's half-cycle of atomic layer deposition. These molecules and this surface are one of many combinations that were calculated for comparison, and need not be a working process.", "equation": "O–H* + InMe₃ → O–InMe₂* + CH₄", "notation": "A star marks what is bound to the surface. Me is methyl.", "surface": "Si(111), with one OH on each top Si atom", "molecules": ["InMe₃, trimethylindium (TMIn)", "CH₄, methane"], "series": [{"series": "on several surfaces: InMe₃ binds at X–H and loses Me as CH₄", "what_changes": "the surface", "here": "Si(111), with one OH on each top Si atom"}, {"series": "on Si(111), with one OH on each top Si atom: MMe₃ binds at O–H and loses Me as CH₄", "what_changes": "the central atom M", "here": "In"}], "method": {"slab": "The slab was cut from the bulk crystal, with 3 bilayers and an H-capped back. The lowest bilayer and its H are held. The best arrangements from annealing with the learned potential PET-MAD-S were at most 0.01 eV lower in DFT. The cell has r²SCAN+rVV10's own lattice constants. The full, ordered layer is an idealised ending. For this record DFT relaxed all but the 27 held atoms of the slab's 81 (Si₅₄H₁₈O₉), in a periodic cell of 11.53 by 11.53 Å at 120° (1.15 nm²) that is 27.5 Å high. Any DFT that went into making the slab beforehand, as for its lattice constants, was done in our DFT code, another plane-wave PAW code.", "dft": "Plane-wave PAW DFT in VASP 6.6.1, with a cutoff of 500 eV, a 2×2 mesh of k-points shifted from Γ by 0.5 and 0.5 of a step, Gaussian smearing of 0.01 eV and a dipole correction. Each gas is one molecule in a box, at the same cutoff. The PAW datasets are VASP's C_GW_new, H_GW, In_d, O_GW_new and Si, whose projectors are applied in real space on slabs. Structures were converged on r²SCAN+rVV10's own forces, to 0.03 eV/Å unless a doubt says otherwise, by our optimiser, in which a learned potential only chooses the next point. Each energy is then a single point from a fresh start, with its total moment held at a whole number. Where a closed shell on a slab had orbitals that polarise easily, or a narrow gap, a start with opposed moments was tried too, and a triplet if that won, if the gap was narrow or, in r²SCAN+rVV10, if one atom had filled and empty levels close together. A molecule with a small gap was tried at other total moments. Other methods began from r²SCAN+rVV10's moments, and on a slab kept an open shell's total. The lowest state is given, and that search can miss a lower one. The values in HSE06-D3(BJ), rev-vdW-DF2 and RPBE are such single points on r²SCAN+rVV10's structures, and not those methods' own minima or saddles. RPBE has no dispersion term, so can put a state that dispersion binds, as it does a large adsorbed molecule, far too high. Short launches in RPBE start each run, seed its spins, and print the charges of r²SCAN+rVV10's orbitals, which they then hold still. Their energies and forces, of which VASP can warn, aren't used.", "search": "Paths were searched with the potential PET-MAD (PET-MAD-S 1.6, learned from r²SCAN without spin), with D3(BJ) added. From 4 choices of reacting atoms it relaxed 218 poses with the bonds half made, tried to climb from 32 of them to saddles, and drove the bonds from 20 other starts, and found 48 paths, repeats included. The choices were of these sorts: at an OH bonded to one Si, with that group's own hydrogen; at an OH bonded to one Si, with that group's own hydrogen, from a start that also touches an OH bonded to one Si. A second learned potential made 157 further searches for saddles and relaxed 200 poses of the adsorbed gas. The path that is given began as the second potential's proposal. 8 of the lowest paths were then tried in DFT. The record gives one that runs downhill from the gas if there is one, and otherwise the lowest, preferring those without side reactions. Each saddle has a negative curvature in DFT, and was followed down on both sides. A lower path, or another reaction altogether, may exist. Any barrier between the gas and the path's start wasn't searched for in DFT.", "clusters": "A value “on a cluster” is the slab's in HSE06-D3(BJ), plus the named method's less HSE06-D3(BJ)'s on C3H21InO3Si5, which is cut from each structure around the reacting atoms, with H on its 9 cut bonds. A gas is its own cluster. Those runs are PySCF's, all-electron and scalar-relativistic (X2C), with density fitting and no counterpoise correction. The functionals are in x2c-TZVPPall with added diffuse functions, and the VV10 and rVV10 terms are evaluated on densities that were converged without them. Whatever the cluster leaves out, such as most of a molecule's binding by dispersion, stays the hybrid's. As a test of the cut, the change from r²SCAN+rVV10 to HSE06-D3(BJ) in the barrier differs by 0.01 eV between cluster and slab, or 2% of that value. In six other cases, ωB97M-V's values on a cluster lay a mean 0.07 eV (6%) from its values on the whole slab in our DFT code, mostly binding more, and 0.19 eV (25%) for one adsorption.", "zero_point_terms": "They are harmonic, from the vibrations of 19 atoms at and around the reacting bonds, with all the others held. Each is for r²SCAN+rVV10's own states, and needn't suit a method whose value is between others. DFT's are from central differences of 0.03 Å, which soften the turning of an X–H, so that a free H₂'s or HF's reads up to about 200i cm⁻¹. "}, "known_errors": ["This sort of step missed our check against measurements. Against 4 measured apparent activation energies, of silanes with silica's OH and of water with Al–CH₃, with zero-point terms added, r²SCAN+rVV10 was off by 0.27 eV on average (31% of their mean size), and too low in 2. On the same structures the error was 0.26 eV (30%) in HSE06-D3(BJ), 0.28 eV (33%) in rev-vdW-DF2, 0.48 eV (56%) in RPBE. Of 5 differences over 0.3 eV between those cases, r²SCAN+rVV10 had the right sign in 3, and was off by 0.45 eV (55%) on average. One reference was measured in supercritical CO₂, and one is our slope through two measured rates. No barrier of a metal precursor, or on a nitride, was checked. As a rough test of energies, one molecule's ligand exchanges in r²SCAN+rVV10 released this share of a whole cycle's measured heat, which includes the film's condensation: 72% for Al₂O₃. These checks, and any counts of repeated searches, are from calculations in our DFT code, another code. On our DFT code's structures for 81 cases, VASP's barriers and energies differed from that code's by a mean 0.016 eV in r²SCAN+rVV10 (1.4% of their mean size), by 0.009 eV or less in HSE06-D3(BJ) and RPBE (under 1%), and by 0.031 eV in rev-vdW-DF2 (3%). In the 38 quickest of 64 cases that were repeated whole, r²SCAN+rVV10's values differed by a median 0.013 eV (1%). But three of those searches ended with another path or site, and had values up to fourfold, or 1.5 eV, apart.", "In 97 random steps of this kind, searched with one potential, a second search with twice the tries found a path more than 0.1 eV lower, or one with no barrier, in 16, where barriers averaged 0.9 eV. Three slower ones hadn't ended, and neither search can find a mechanism that wasn't among its routes.", "In our DFT code, a finer k-mesh moved barriers and reaction energies by under 0.01 eV on average (under 1%), and by 0.17 eV at most.", "Energies are electronic ones, extrapolated to no smearing, with no zero-point, thermal or entropy terms and no spin–orbit coupling. They hold for this slab and coverage, and the slab's size wasn't varied for this case."], "reacting_bonds": {"site_and_mechanism": "at an OH bonded to one Si, with that group's own hydrogen, from a start that also touches an OH bonded to one Si", "bonds_to_form": ["H71–C87", "In82–O70"], "bonds_to_break": ["O70–H71", "In82–C87"], "pairs_that_the_search_drew_together": ["In82–O68"]}, "outcome": "One saddle was found on the path.", "values": [{"quantity": "barrier", "definition": "The energy of the saddle less that of the adsorbed complex. The path itself starts 0.13 eV above the latter, and no barrier between those two was calculated.", "eV": {"r²SCAN+rVV10": 0.61, "HSE06-D3(BJ)": 0.67, "rev-vdW-DF2": 0.58, "RPBE": 0.61, "ωB97M-V on a cluster": 0.78}, "agreement": "The slab's 3 methods with dispersion span 0.09 eV, or 15% of r²SCAN+rVV10's value.", "zero_point_term_to_add_eV": {"r²SCAN+rVV10": -0.1}}, {"quantity": "saddle's energy from the gas", "definition": "The energy of the saddle less that of the reactants apart. It's negative where the saddle lies below the gas's level.", "eV": {"r²SCAN+rVV10": -0.23, "HSE06-D3(BJ)": -0.18, "rev-vdW-DF2": -0.15, "RPBE": 0.75, "ωB97M-V on a cluster": -0.07}, "agreement": "The slab's 3 methods with dispersion agree on the sign, and span 0.08 eV, or 35% of r²SCAN+rVV10's value. RPBE, without dispersion, has the opposite sign to r²SCAN+rVV10.", "zero_point_term_to_add_eV": {"r²SCAN+rVV10": -0.03}}, {"quantity": "reverse barrier", "definition": "The energy of the saddle less that of the path's end.", "eV": {"r²SCAN+rVV10": 1.57, "HSE06-D3(BJ)": 1.55, "rev-vdW-DF2": 1.5, "RPBE": 1.53, "ωB97M-V on a cluster": 1.69}, "agreement": "The slab's 3 methods with dispersion span 0.07 eV, or 4% of r²SCAN+rVV10's value.", "zero_point_term_to_add_eV": {"r²SCAN+rVV10": -0.12}}, {"quantity": "largest rise", "definition": "Each method's own largest rise from one state to a later one, between the reactants and the products, among the states that it calculated. In r²SCAN+rVV10 it's from the adsorbed complex to the saddle.", "eV": {"r²SCAN+rVV10": 0.61, "HSE06-D3(BJ)": 0.67, "rev-vdW-DF2": 0.58, "RPBE": 0.75, "ωB97M-V on a cluster": 0.78}, "agreement": "The slab's 3 methods with dispersion span 0.09 eV, or 15% of r²SCAN+rVV10's value.", "zero_point_term_to_add_eV": {"r²SCAN+rVV10": -0.1}}, {"quantity": "adsorption energy", "definition": "The energy of the adsorbed complex less that of the reactants apart. It's negative where the gas binds, before it reacts. Only places near the reacting sites were searched.", "eV": {"r²SCAN+rVV10": -0.84, "HSE06-D3(BJ)": -0.85, "rev-vdW-DF2": -0.73, "RPBE": 0.14, "ωB97M-V on a cluster": -0.85}, "agreement": "The slab's 3 methods with dispersion agree on the sign, and span 0.12 eV, or 14% of r²SCAN+rVV10's value. RPBE, without dispersion, has the opposite sign to r²SCAN+rVV10.", "zero_point_term_to_add_eV": {"r²SCAN+rVV10": 0.06}}, {"quantity": "reaction energy", "definition": "The energy of the products apart less that of the reactants apart. It's negative where the step releases energy. The surface after was relaxed from this path's end, and may not be in its lowest form.", "eV": {"r²SCAN+rVV10": -1.61, "HSE06-D3(BJ)": -1.53, "rev-vdW-DF2": -1.48, "RPBE": -0.85, "ωB97M-V on a cluster": -1.59}, "agreement": "The slab's 3 methods with dispersion agree on the sign, and span 0.13 eV, or 8% of r²SCAN+rVV10's value. RPBE, without dispersion, has the same sign as r²SCAN+rVV10.", "zero_point_term_to_add_eV": {"r²SCAN+rVV10": 0.06}}, {"quantity": "reaction energy before anything leaves", "definition": "The energy of the path's end less that of the reactants apart.", "eV": {"r²SCAN+rVV10": -1.8, "HSE06-D3(BJ)": -1.73, "rev-vdW-DF2": -1.66, "RPBE": -0.78, "ωB97M-V on a cluster": -1.76}, "agreement": "The slab's 3 methods with dispersion agree on the sign, and span 0.14 eV, or 8% of r²SCAN+rVV10's value. RPBE, without dispersion, has the same sign as r²SCAN+rVV10.", "zero_point_term_to_add_eV": {"r²SCAN+rVV10": 0.09}}, {"quantity": "desorption energy of what leaves", "definition": "The energy of the products apart less that of the path's end. It includes the surface's relaxation afterwards, and no barrier to it was searched for.", "eV": {"r²SCAN+rVV10": 0.19, "HSE06-D3(BJ)": 0.19, "rev-vdW-DF2": 0.18, "RPBE": -0.08, "ωB97M-V on a cluster": 0.18}, "agreement": "The slab's 3 methods with dispersion agree on the sign, and span 0.01 eV, or 5% of r²SCAN+rVV10's value. RPBE, without dispersion, has the opposite sign to r²SCAN+rVV10.", "zero_point_term_to_add_eV": {"r²SCAN+rVV10": -0.03}}], "rate_constants": {"about": "log₁₀ of rates in s⁻¹ over one saddle at one site, by harmonic transition-state theory. Each takes its method's energies, and r²SCAN+rVV10's quantum vibrations of the atoms that the zero-point terms cover, with those under 50 cm⁻¹ raised to that. The spread is that of the methods with dispersion. It isn't the whole error, since tunnelling, other paths, anharmonic motion and the other atoms' entropy are left out. None is given where a barrier is too low for the theory, or from a molecule that the method binds by under 3kT. They haven't been checked against measurements, and aren't rates of growth or etching.", "tables": [{"of": "From the gas over the saddle. It's for a free site and an ideal gas at 1 Torr, and holds while adsorbed molecules mostly desorb again. None is given where they would mostly fill the site.", "rates": [{"celsius": 100, "log10_per_second": {"r²SCAN+rVV10": 2.4, "HSE06-D3(BJ)": 1.7, "rev-vdW-DF2": 1.4, "RPBE": -10.8, "ωB97M-V on a cluster": 0.3}, "spread_in_decades": 2.1}, {"celsius": 200, "log10_per_second": {"r²SCAN+rVV10": 1.7, "HSE06-D3(BJ)": 1.2, "rev-vdW-DF2": 0.9, "RPBE": -8.7, "ωB97M-V on a cluster": 0.0}, "spread_in_decades": 1.7}, {"celsius": 300, "log10_per_second": {"r²SCAN+rVV10": 1.2, "HSE06-D3(BJ)": 0.8, "rev-vdW-DF2": 0.6, "RPBE": -7.4, "ωB97M-V on a cluster": -0.2}, "spread_in_decades": 1.4}, {"celsius": 400, "log10_per_second": {"r²SCAN+rVV10": 0.9, "HSE06-D3(BJ)": 0.6, "rev-vdW-DF2": 0.4, "RPBE": -6.4, "ωB97M-V on a cluster": -0.2}, "spread_in_decades": 1.1}]}, {"of": "From the adsorbed complex over the saddle. The molecule can desorb instead, so this doesn't rank gases by how readily they react.", "rates": [{"celsius": 100, "log10_per_second": {"r²SCAN+rVV10": 5.5, "HSE06-D3(BJ)": 4.7, "rev-vdW-DF2": 5.9, "RPBE": null, "ωB97M-V on a cluster": 3.2}, "spread_in_decades": 2.7}, {"celsius": 200, "log10_per_second": {"r²SCAN+rVV10": 7.0, "HSE06-D3(BJ)": 6.3, "rev-vdW-DF2": 7.3, "RPBE": null, "ωB97M-V on a cluster": 5.2}, "spread_in_decades": 2.1}, {"celsius": 300, "log10_per_second": {"r²SCAN+rVV10": 7.9, "HSE06-D3(BJ)": 7.4, "rev-vdW-DF2": 8.2, "RPBE": null, "ωB97M-V on a cluster": 6.4}, "spread_in_decades": 1.8}, {"celsius": 400, "log10_per_second": {"r²SCAN+rVV10": 8.6, "HSE06-D3(BJ)": 8.1, "rev-vdW-DF2": 8.8, "RPBE": null, "ωB97M-V on a cluster": 7.3}, "spread_in_decades": 1.5}]}, {"of": "Backwards from the path's end over the saddle. The molecule can desorb instead, so this doesn't rank gases by how readily they react.", "rates": [{"celsius": 100, "log10_per_second": {"r²SCAN+rVV10": -8.5, "HSE06-D3(BJ)": -8.2, "rev-vdW-DF2": -7.6, "RPBE": null, "ωB97M-V on a cluster": -10.1}, "spread_in_decades": 2.5}, {"celsius": 200, "log10_per_second": {"r²SCAN+rVV10": -4.4, "HSE06-D3(BJ)": -4.2, "rev-vdW-DF2": -3.7, "RPBE": null, "ωB97M-V on a cluster": -5.7}, "spread_in_decades": 2.0}, {"celsius": 300, "log10_per_second": {"r²SCAN+rVV10": -1.8, "HSE06-D3(BJ)": -1.5, "rev-vdW-DF2": -1.2, "RPBE": null, "ωB97M-V on a cluster": -2.8}, "spread_in_decades": 1.6}]}]}, "notes": ["A separate search over sites and conformers found no product of this equation alone that lies more than 0.05 eV below this path's.", "HSE06-D3(BJ)'s exact exchange is on VASP's coarser grid (PRECFOCK = Fast). "], "states": {"about": "All of these are r²SCAN+rVV10's, unless a key names another method. An atom's number is its place in the cell, and a bonded neighbour is any atom within about 1.3 times the sum of the covalent radii, which at a saddle can be a mere contact. Energies count from the surface before the step, with any arriving gas far away. An imaginary wavenumber is from DFT's curvature along a direction that the optimiser's model gave, so its size is roughly a lower limit. Stiff vibrations are the harmonic ones above 1300 cm⁻¹, of the atoms around the reacting bonds alone. A slab's gap and edges are those of the whole thin slab at its k-points, surface states and underside included, so they aren't the material's own. Those points omit Γ, so they can overstate even the slab's gap, and serve only to compare states. Where a molecule has no bound empty level, its LUMO is a state of its box. The dipole is the whole cell's, and is positive where its positive end is on top. Bader's charges are left out where their basins were doubtful, and on a slab with covalent bonds between like atoms, where their signs can mislead. Hirshfeld's are on another scale, and are usually several times smaller. ", "in_order": [{"state": "the surface before the step", "is": "a minimum", "lengths_Å": {"O70–H71": 0.96}, "stiff_vibrations_per_cm": [3773, 3774], "bonded_neighbours_Å": {"O68": "H69 0.96, Si48 1.67", "O70": "H71 0.96, Si49 1.67", "H71": "O70 0.96"}, "hirshfeld_charges_e": {"O68": -0.3, "O70": -0.3, "H71": 0.16}, "gap_eV": {"r²SCAN+rVV10": 1.3, "HSE06-D3(BJ)": 1.74}, "band_edges_from_the_vacuum_eV": {"r²SCAN+rVV10": {"highest_filled": -4.56, "lowest_empty": -3.25}, "HSE06-D3(BJ)": {"highest_filled": -4.91, "lowest_empty": -3.17}}, "dipole_e_Å": 0.24}, {"state": "the arriving gas", "is": "a molecule of InC₃H₉", "lengths_Å": {"In82–C87": 2.17}, "bonded_neighbours_Å": {"In82": "C83 2.17, C87 2.17, C91 2.17", "C87": "H88 1.09, H89 1.09, H90 1.09, In82 2.17"}, "hirshfeld_charges_e": {"In82": 0.57, "C87": -0.26}, "homo_lumo_gap_eV": {"r²SCAN+rVV10": 4.72, "HSE06-D3(BJ)": 5.37}}, {"state": "the adsorbed complex", "is": "a minimum off the path, the lowest that was found with the gas whole, which may lie at another site", "energy_eV": -0.84, "lengths_Å": {"In82–C87": 2.18, "In82–O72": 2.43, "In82–H73": 2.7}, "bonded_neighbours_Å": {"O72": "H73 0.98, Si50 1.70, In82 2.43", "H73": "O72 0.98", "In82": "C87 2.18, C83 2.18, C91 2.19, O72 2.43", "C87": "H90 1.09, H89 1.09, H88 1.09, In82 2.18"}, "hirshfeld_charges_e": {"O72": -0.25, "H73": 0.14, "In82": 0.5, "C87": -0.26}, "gap_eV": {"r²SCAN+rVV10": 1.31, "HSE06-D3(BJ)": 1.74}, "dipole_e_Å": 0.01, "other_bonds_since_the_reactants": "O72–In82 formed"}, {"state": "the path's start", "is": "a minimum", "energy_eV": -0.71, "lengths_Å": {"H71–C87": 2.93, "In82–O70": 2.46, "O70–H71": 0.97, "In82–C87": 2.19, "In82–O68": 4.46}}, {"state": "the saddle", "is": "a saddle", "energy_eV": -0.23, "lengths_Å": {"H71–C87": 1.49, "In82–O70": 2.28, "O70–H71": 1.16, "In82–C87": 2.42, "In82–O68": 3.48}, "angles_deg": {"O70–H71–C87": 166, "In82–C87–H71": 60, "H71–O70–In82": 67, "C87–In82–O70": 68}, "imaginary_wavenumber_per_cm": 992, "bonded_neighbours_Å": {"O68": "H69 0.97, Si48 1.68", "O70": "H71 1.16, Si49 1.65, In82 2.28", "H71": "O70 1.16, In82 2.11", "In82": "H71 2.11, C83 2.14, C91 2.16, C87 2.42, O70 2.28", "C87": "H90 1.09, H89 1.10, H88 1.10, In82 2.42"}, "hirshfeld_charges_e": {"O68": -0.28, "O70": -0.3, "H71": 0.07, "In82": 0.57, "C87": -0.24}, "gap_eV": {"r²SCAN+rVV10": 1.3, "HSE06-D3(BJ)": 1.73}, "dipole_e_Å": 0.35}, {"state": "the path's end", "is": "a minimum", "energy_eV": -1.8, "lengths_Å": {"H71–C87": 1.09, "In82–O70": 2.07, "O70–H71": 2.36, "In82–C87": 3.88, "In82–O68": 2.44}, "bonded_neighbours_Å": {"O68": "H69 0.97, Si48 1.73, In82 2.44", "O70": "Si49 1.61, In82 2.07", "H71": "C87 1.09", "In82": "O70 2.07, O68 2.44, C83 2.15, C91 2.17", "C87": "H90 1.09, H89 1.09, H88 1.09, H71 1.09"}, "hirshfeld_charges_e": {"O68": -0.25, "O70": -0.38, "H71": 0.03, "In82": 0.58, "C87": -0.17}, "gap_eV": {"r²SCAN+rVV10": 1.29, "HSE06-D3(BJ)": 1.72}, "dipole_e_Å": 0.31}, {"state": "the surface after the step", "is": "a minimum", "lengths_Å": {"In82–O70": 2.07, "In82–O68": 2.44}, "bonded_neighbours_Å": {"O68": "H69 0.97, Si48 1.73, In82 2.44", "O70": "Si49 1.61, In82 2.07", "In82": "O70 2.07, O68 2.44, C83 2.15, C91 2.17"}, "hirshfeld_charges_e": {"O68": -0.25, "O70": -0.4, "In82": 0.58}, "gap_eV": {"r²SCAN+rVV10": 1.28, "HSE06-D3(BJ)": 1.72}, "band_edges_from_the_vacuum_eV": {"r²SCAN+rVV10": {"highest_filled": -4.46, "lowest_empty": -3.17}, "HSE06-D3(BJ)": {"highest_filled": -4.82, "lowest_empty": -3.1}}, "dipole_e_Å": 0.29}, {"state": "the leaving gas", "is": "a molecule of CH₄", "lengths_Å": {"H71–C87": 1.09}, "bonded_neighbours_Å": {"H71": "C87 1.09", "C87": "H71 1.09, H89 1.09, H90 1.09, H88 1.09"}, "hirshfeld_charges_e": {"H71": 0.04, "C87": -0.16}, "homo_lumo_gap_eV": {"r²SCAN+rVV10": 9.69, "HSE06-D3(BJ)": 10.15}}]}, "structures": {"about": "Positions in Å of the reacting groups and the atoms that hold them, with the vacuum along +z. The slab is periodic in its plane, so two bonded atoms may be printed a cell apart. The minima and saddles are r²SCAN+rVV10's.", "the path's start": "Si48 5.76 1.08 14.58; Si49 7.64 4.48 14.53; O68 5.80 1.03 16.24; H69 5.05 0.59 16.66; O70 7.47 4.71 16.21; H71 6.90 5.49 16.38; In82 7.86 4.22 18.58; C83 5.88 3.42 18.98; H84 5.50 3.77 19.94; H85 5.90 2.33 18.99; H86 5.19 3.74 18.19; C87 8.27 6.36 18.82; H88 8.03 6.71 19.83; H89 7.65 6.95 18.13; H90 9.33 6.57 18.64; C91 9.60 2.91 18.55; H92 10.26 3.15 19.39; H93 9.32 1.86 18.65; H94 10.20 3.09 17.65", "the saddle": "Si48 5.80 1.10 14.55; Si49 7.69 4.40 14.57; O68 5.92 1.12 16.22; H69 5.16 0.76 16.69; O70 7.69 4.29 16.22; H71 7.72 5.09 17.05; In82 7.44 3.44 18.32; C83 5.40 3.01 18.83; H84 5.09 3.65 19.65; H85 5.30 1.97 19.13; H86 4.79 3.21 17.95; C87 7.79 5.83 18.33; H88 7.41 5.81 19.36; H89 7.20 6.64 17.86; H90 8.84 6.13 18.40; C91 9.42 2.70 18.75; H92 9.73 3.10 19.72; H93 9.48 1.61 18.81; H94 10.12 3.08 18.00", "the path's end": "Si48 5.81 1.15 14.52; Si49 7.66 4.39 14.64; O68 5.90 1.32 16.24; H69 5.14 0.91 16.68; O70 7.57 4.28 16.25; H71 7.86 6.01 17.83; In82 6.86 3.01 17.72; C83 5.07 3.57 18.78; H84 4.93 4.64 18.68; H85 5.18 3.32 19.83; H86 4.19 3.06 18.37; C87 7.90 6.60 18.75; H88 7.29 6.11 19.51; H89 7.49 7.59 18.56; H90 8.92 6.67 19.10; C91 8.64 2.16 18.62; H92 8.62 2.42 19.68; H93 8.70 1.07 18.55; H94 9.54 2.62 18.19"}, "run_times": ["search for the step's paths with the learned potential PET-MAD and D3(BJ) (94 atoms): 3,997 s on 16 vCPUs (AMD EPYC).", "first guesses at the step's saddles with the learned potential PET-MAD and D3(BJ) (94 atoms): 263 s on 16 vCPUs (AMD EPYC).", "searches for saddles and their ends with a learned potential, and not DFT, 3 runs (94 atoms): 20 to 151 s each on one shared H100.", "relaxations with a learned potential, and not DFT, 2 runs (89 to 94 atoms): 17 to 21 s each on one shared H100.", "checks of the proposed structures with the learned potential PET-MAD and D3(BJ), 2 runs (94 atoms): 29 to 214 s each on 8 vCPUs (AMD EPYC).", "search for the lowest product with the learned potential PET-MAD and D3(BJ) (94 atoms): 497 s on 16 vCPUs (AMD EPYC).", "single points of a molecule or a capped cluster in HSE06-D3(BJ), ωB97M-V, r²SCAN+rVV10, in a triple-zeta basis, in PySCF, 3 runs (5 to 20 atoms): 16 to 194 s each on 8 vCPUs (AMD EPYC).", "single points of a molecule or a capped cluster in HSE06-D3(BJ), ωB97M-V, r²SCAN+rVV10, in a triple-zeta basis, in PySCF, 4 runs (28 to 33 atoms): 341 to 556 s each on 16 vCPUs (AMD EPYC, Intel Xeon)."]}